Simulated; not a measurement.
{"formula": "CaAgSb", "space_group": "Pnma", "property": "point defect", "of": {"defect": "O on Sb's site"}, "method": {"name": "HSE06 supercell at one k-point, with the atoms held where r²SCAN left them after a search in PBEsol, and corrected for its size", "program": "VASP 6.6.1, with our DFT code for the band gap and the permittivities, and pydefect 0.10.1 for the correction", "known_error": "Twenty donors' levels were 0.13 eV from measured ones on average, but the eight deeper than 0.1 eV were 0.3 off and the worst 1.2."}, "notes": ["Charges from +1 to −1 were calculated, in a supercell of 48 atoms whose images lie 11.5 Å apart. There, at one mean-value k-point, away from Γ, VASP relaxed nine defect structures with PBEsol, and then, with r²SCAN, the best at each charge that the defect held. A relaxation stops, often at its first step in the second functional, once it is predicted to gain under 4 meV more in the first or 8 meV in the second, and that gain is counted. One that runs out of steps may have up to 50 meV left. The size correction (after Kumagai and Oba) uses a static permittivity of 19 to 21 by axis.", "Only the nearest neighbours are listed, so longer bonds may be left out.", "The remaining notes are on the crystal's structure and ground state.", "A real form can lie above another if it is made at high pressure or temperature. DFT can also misrank two forms, as r²SCAN puts rutile above anatase, and hcp Co above bcc."], "caution": "Some of these results are doubtful; see the notes after them.", "structure": {"cell": {"a": 7.713, "b": 4.586, "c": 8.47}, "sites": [["Ca", "4c", 0.0223, 0.25, 0.1932], ["Ag", "4c", 0.1382, 0.25, 0.5634], ["Sb", "4c", 0.2566, 0.25, 0.8847]], "relaxed_in": "r²SCAN", "starting_structure": "a measured one from the Crystallography Open Database"}, "values": {"host_band_gap_eV": 0.42, "stable_charges": [0, -1], "transition_levels": [{"charges": "0/-1", "above_valence_band_eV": null, "below_conduction_band_eV": null}]}, "ground_state": {"method": "r²SCAN", "program": "our DFT code", "energy_above_hull_meV_per_atom": 7, "magnetic_order": "none"}, "notes_on_the_results": {"notes": ["VASP then ran HSE06 on three of the defect's structures and on the perfect cell, with the atoms held. Those are the states that were stable in r²SCAN or might become so, and the hybrid hasn't tested any other charge. The valence-band top is the perfect cell's highest level, moved by r²SCAN's step from its k-point to the true top, and the gap of 0.4 eV is HSE06's by our DFT code. These values leave out spin–orbit coupling, which narrows the ground state's gap by 0.07 eV.", "A carrier that is widely spread in r²SCAN isn't shown to be localised in the hybrid. In so small a cell its exchange with itself and the size correction then make its level too deep, so that isn't settled. In our tests such acceptors came out 0.15 to 0.35 eV deeper than measured.", "As the Fermi level rises through the gap, the defect's charge goes from 0 to −1. (0/−1) isn't settled, and came out 0.03 eV above the valence-band top and 0.39 eV below the conduction-band bottom. No positive state was found to be stable in the gap (though the crossing (+1/0) lies only 0.01 eV inside the valence band).", "Counting from the valence-band top, the study from r²SCAN's energies, in the same gap, has (0/−1) shallow, under 0.01 eV from the valence-band top by a hydrogen-like model.", "At a charge of 0, with one unpaired electron and 54% of the atoms' spin on one O, three Ag and two Sb, it has 3 Ca at 2.15 Å, where Sb had 4 Ag at 2.87 to 2.98 Å and 5 Ca at 3.18 to 3.29 Å, and lies 1.4 Å off the site. At a charge of −1, it has 3 Ca at 2.14 Å, where Sb had 4 Ag at 2.87 to 2.98 Å and 5 Ca at 3.18 to 3.29 Å, and lies 1.5 Å off the site.", "The remaining notes are on the crystal's structure and ground state.", "The crystal lies 7 meV per atom above another structure of this formula, one built by analogy with a form of CaAgAs, in space group P-62m.", "In r²SCAN, a gap as narrow as this crystal's is often half the real one, or less."]}, "run_times": {"this_property": ["Our DFT code, r²SCAN single point (12 atoms, 45 k-points): 9 s on 4 vCPUs (AMD EPYC).", "Our DFT code, HSE06 single point with band energies, 4 runs (12 atoms, 54 k-points): from 2.4 min (bands at 4 k-points) to 4.7 min (bands at 13 k-points) on 16 vCPUs (AMD EPYC), summing to 13 min.", "Our DFT code, r²SCAN single point with band energies (12 atoms, 72 k-points, bands at 4 k-points): 13 s on 4 vCPUs (AMD EPYC).", "Our DFT code, r²SCAN DFPT Γ-point phonons, permittivity and Born charges with their ground state (12 atoms, 144 k-points, further k-points of its own for the field's response): 4.0 min on 16 vCPUs (AMD EPYC).", "pydefect, finite-size charge corrections, 10 runs: 2 to 3 s each on 4 vCPUs, summing to 21 s.", "Its runs, timed or not, include those on the perfect crystal, and the semilocal search for the defect's structures."]}}